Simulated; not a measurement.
{"formula": "Sc6Ge2PSe3", "space_group": "C2/m", "property": "optical response and colour of a metal", "method": {"name": "r²SCAN", "program": "dft", "known_error": "In our tests on 21 metals, its reflectance near 633 nm missed the measured one by 4 percentage points in the median, but by 19 to 28 in copper, TiN and AuAl₂, and in an earlier test by 38 in VN."}, "notes": ["The spectrum is that of independent particles, without local fields or spin–orbit coupling. The free electrons' damping isn't calculated, but taken as 0.1 eV. The transitions between bands are smeared by 0.1 eV, and their lifetimes, which would smooth peaks and dips, are left out.", "A reflectance is a flat surface's at normal incidence, and the colour is that of its mirror reflection in daylight. They and ε are means over polarisations. The film is free-standing and has that mean ε, and the sunlight is AM1.5G. The sphere is far smaller than the wavelength, and a value for a range is a mean over photon energy.", "The lowest plasmon is taken as the first energy at which ε₁ rises through zero with an ε₂ under 2, or under 5 if that zero is sharp. The strongest peak of energy loss can lie far higher. Over 8 eV ε₁ often grazes zero, so the plasmon can be many eV wide, and another zero could have counted. Its energy hasn't been tested against measurement."], "values": {"unscreened_plasma_energy_of_free_electrons_eV": 3.22, "least_unscreened_plasma_energy_over_polarisations_eV": 2.99, "polarisation_of_plasmon_and_onset": "in the direction in which the crystal conducts best", "lowest_plasmon_eV": 17.68, "interband_onset_eV": 0.49, "reflectance_percent": {"450 nm": 35, "550 nm": 39, "633 nm": 43, "650 nm": 43}, "permittivity_at_633_nm": {"ε1": 4.5, "ε2": 14}, "interband_ε2": {"0.5 eV": 1.8, "0.75 eV": 4.7, "1 eV": 8.7, "1.25 eV": 12, "1.5 eV": 14, "2 eV": 13, "3 eV": 9.7, "5 eV": 8.4}, "colour_CIELAB": {"L*": 69, "a*": 3, "b*": 5, "C*": 6}, "sunlight_absorbed_by_an_opaque_piece_percent": 59, "daylight_through_a_10_nm_film_percent": 38, "width_of_hyperbolic_range_eV": 0.0, "absorption_of_a_small_sphere_in_water_um2_per_um3": {"400 to 700 nm": 16, "700 to 1350 nm": 5.4}, "mean_interband_ε2_from_800_to_2500_nm": 8.3}, "structure": {"cell": {"a": 16.903, "b": 3.851, "c": 7.768, "beta": 103.94}, "sites": [["Sc", "4i", 0.1616, 0, 0.0906], ["Sc", "4i", 0.1688, 0, 0.5755], ["Sc", "4i", 0.4959, 0, 0.7627], ["Ge", "4i", 0.3335, 0, 0.6675], ["P", "2a", 0, 0, 0], ["Se", "2c", 0, 0, 0.5], ["Se", "4i", 0.3341, 0, 0.1656]], "relaxed_in": "r²SCAN", "starting_structure": "a calculated one from the Alexandria database"}, "ground_state": {"method": "r²SCAN", "program": "dft", "energy_above_hull_meV_per_atom": 0, "magnetic_order": "none"}, "notes_on_the_results": {"notes": ["The free electrons' plasma energy is 3.22 eV (3.4 along b, 3.3 at 48° from c and 3.0 at 34° from a). The plasmon is given for light polarised in the direction in which the crystal conducts best. That polarisation's ε₁ first rises through zero at 0.69 eV, but with an ε₂ of 9.4 that is too damped to count as a plasmon. The lowest zero that is sharp, or has little loss, is the plasmon at 17.68 eV.", "Up to 8 eV, the mean ε₂ of the transitions between bands has local peaks of 15 at 1.7 eV and 8.6 at 5.2 eV. For light polarised in the direction in which the crystal conducts best, the ε₂ of the transitions between bands first reaches 1 at 0.49 eV. A clear window, in which it stays under 1 just above the plasmon, is looked for only where the plasmon lies under 5 eV.", "At 633 nm, depending on the polarisation, the reflectance runs from 42 to 46%, a contrast of 4 points.", "Between 0.5 and 5 eV, a small sphere of it in water absorbs with its most prominent peak at 0.66 eV, where its cross-section for each volume is 11 μm² per μm³ and ε is −3.2 + 4.2i for the polarisation that absorbs most. By 5 eV that cross-section has risen further, to 42. The sphere's plasmon needs ε₁ near −3.5 and a small ε₂.", "From 5.49 eV to 6.66 eV, ε₁ is negative for one polarisation and positive for another, and that is the widest of several such stretches. But to count as hyperbolic it has to be larger in size than ε₂ in both, and no such range is 0.05 eV wide. Within that stretch it comes nearest at 6.16 eV, where ε is −1.3 + 6.6i along b and 0.95 + 6.4i at 37° from a."]}, "run_times": {"this_property": ["r²SCAN single point with independent-particle optics (12 atoms, 288 k-points, 144-point k-mesh for the optics, 176 bands, k·p interpolation between the k-points): 82 s on 16 vCPUs (AMD EPYC)."]}}